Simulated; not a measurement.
{"formula": "Ca4FeGa3O10", "space_group": "P2_1/c", "property": "band gap", "method": {"name": "HSE06, without phonons or spin–orbit coupling", "program": "dft", "known_error": "In our tests on 44 magnetic insulators of 3d metals, HSE06 missed the measured gap, mostly an edge of absorption, by 0.7 eV on average, and was usually too wide."}, "notes": ["Whether the gap is direct is judged in the zone of the magnetic cell, which is twice as large as the crystal's primitive cell and folds its bands.", "Excitations within a partly filled d shell can absorb light far below this gap.", "The remaining notes are on the crystal's structure and ground state.", "r²SCAN+U can choose the wrong magnetic order, or give one to a crystal that really has none."], "values": {"band_gap_eV": 3.68, "gap_type": "indirect", "least_direct_gap_eV": 3.72, "sizes_of_the_largest_moments_within_atomic_spheres_μB": {"Fe": 3.99, "O": 0.1}}, "structure": {"cell": {"a": 5.596, "b": 5.384, "c": 15.632, "beta": 110.94}, "sites": [["Ca", "4e", 0.0823, 0.0198, 0.6082], ["Ca", "4e", 0.3664, 0.0199, 0.892], ["Fe", "2a", 0, 0, 0], ["Ga", "2d", 0.5, 0, 0.5], ["Ga", "4e", 0.3192, 0.5487, 0.7505], ["O", "4e", 0.0678, 0.0306, 0.1426], ["O", "4e", 0.2542, 0.7351, 0.0157], ["O", "4e", 0.2841, 0.0302, 0.3585], ["O", "4e", 0.2831, 0.2391, 0.0161], ["O", "4e", 0.3779, 0.6042, 0.25]], "relaxed_in": "r²SCAN+U (U = 2.5 eV on Fe)", "starting_structure": "a calculated one from the Materials Project"}, "ground_state": {"method": "r²SCAN+U", "program": "dft", "energy_above_hull_meV_per_atom": 8, "band_gap_eV": 2.62, "magnetic_order": "antiferromagnetic"}, "run_times": {"this_property": ["HSE06 single point with band energies (72 atoms, 9 k-points, bands at 3 k-points, spin-polarised): 1.8 min on 32 vCPUs (AMD EPYC)."]}}